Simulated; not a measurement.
{"formula": "BeSnAsP", "space_group": "Cc", "property": "electronic permittivity and Born charges", "method": {"name": "HSE06 perturbation theory, with the ions held, on the structure from r²SCAN", "program": "dft", "known_error": "In our tests of HSE06 on 19 crystals without moments, the electronic permittivity was typically 2% from the measured one, and at worst 35% too low."}, "notes": ["Those differ slightly, which adds to the error of any difference between the runs, and can by itself fail a check.", "The indices and the reflectance, at normal incidence, hold well below the gap and above the vibrations, and the polarisability is by Clausius and Mossotti's relation. A single permittivity is a mean over directions, and the single index and the reflectance follow from the mean electronic permittivity. The principal indices are listed lowest first, and the birefringence is their spread.", "Tensors have x along a and y in the plane of a and b, and a Born tensor is that of the atom at its site's listed position, with a row for each direction of the field.", "The structure's stability wasn't tested in HSE06.", "The values leave out spin–orbit coupling."], "caution": "Some of these results are doubtful; see the notes after them.", "values": {"electronic_permittivity": 10.2, "refractive_index": 3.19, "principal_refractive_indices": [3.121, 3.217, 3.227], "birefringence": 0.107, "reflectance_below_the_gap": 0.273, "electronic_polarisability_Å3_per_formula_unit": 15.1, "electronic_permittivity_tensor": [[10.3, 0, 0.21], [0, 10.4, 0], [0.21, 0, 9.81]], "born_charges_e": [{"site": "Be", "mean": 1.17, "tensor": [[1.11, 0.41, 0.03], [-0.4, 1.1, -0.02], [0.04, -0.03, 1.29]]}, {"site": "Sn", "mean": 2.37, "tensor": [[2.32, 0.5, 0], [-0.5, 2.32, 0.02], [-0.05, 0.02, 2.47]]}, {"site": "As", "mean": -1.58, "tensor": [[-1.54, -0.14, -0.19], [-0.17, -1.53, -0.29], [-0.26, -0.39, -1.65]]}, {"site": "P", "mean": -1.96, "tensor": [[-1.89, 0.12, 0.16], [0.11, -1.89, -0.06], [0.27, -0.18, -2.11]]}]}, "structure": {"cell": {"a": 7.8, "b": 7.793, "c": 6.754, "beta": 125}, "sites": [["Be", "4a", 0, 0.1161, 0], ["Sn", "4a", 0.0118, 0.3711, 0.4994], ["As", "4a", 0.354, 0.152, 0.2493], ["P", "4a", 0.406, 0.4002, 0.7498]], "relaxed_in": "r²SCAN", "starting_structure": "a calculated one from the Open Quantum Materials Database"}, "ground_state": {"method": "r²SCAN", "program": "dft", "energy_above_hull_meV_per_atom": 5, "magnetic_order": "none"}, "notes_on_the_results": {"notes": ["The field's first k-mesh was too coarse, so HSE06's response is from a finer one.", "Where the gap without exact exchange is narrow or closed, as it is here, HSE06's electronic permittivity can be far off.", "The remaining notes are on the crystal's structure and ground state.", "At its size, the gap in r²SCAN is typically 20 to 40% too narrow, by our tests, and can be under half the real one."]}, "run_times": {"this_property": ["HSE06 single point (8 atoms, 60 k-points): 25 s on 16 vCPUs (AMD EPYC).", "HSE06 DFPT permittivity and Born charges with their ground state (8 atoms, 60 k-points): 15 min on 16 vCPUs (AMD EPYC).", "HSE06 DFPT permittivity and Born charges with their ground state (8 atoms, 225 k-points, 360-point k-mesh for the field's response in a reduced basis, 2,016-point k-mesh for the sum of the electric susceptibility, 3×3×3 k-mesh for the exact exchange in that response): 28 min on 32 vCPUs (AMD EPYC).", "r²SCAN DFPT permittivity and Born charges with their ground state (8 atoms, 60 k-points): 40 s on 16 vCPUs (AMD EPYC).", "r²SCAN DFPT permittivity and Born charges with their ground state (8 atoms, 128 k-points, 432-point k-mesh for the density and further k-points of its own for the field's response): 83 s on 16 vCPUs (AMD EPYC).", "Together these used 19 vCPU-hours."]}}